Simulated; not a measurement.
{"material": "amorphous SiO₂/largely crystalline HfO₂ with an oxide layer of 50% B and 50% La", "family": "dipole layers between amorphous silica and largely crystalline hafnia", "design": {"dopant": "B", "codopant": "La", "share": 50}, "added_cations_1e14_per_cm2": {"B": 3.63, "La": 3.63}, "method": "Learned potentials made this structure. NEP89 quenched the two films, and PET-MAD relaxed them, and then, with every mass set to 25 u, melted the middle of the stack at 5000 K, held it at 3200 K for 4.5 ps, cooled it to 1400 K in 9 ps and then to 100 K, and relaxed it. r²SCAN at 500 eV (PAW, Γ point, dipole correction) then relaxed it for up to 12 steps, towards 0.12 eV/Å. Atoms tagged 0 stayed where the potentials put them, and those tagged 2 moved as one body. The undoped stacks' and crystalline oxides' values were calculated beforehand in the DFT code, with the same PAW files. A threshold shift is the vacuum step of a blank, which is the same stack with a layer of HfO₂, less this stack's.", "check_against_measurements": "This method missed its check: for six elements, differences between mean shifts were 0.32 V off, where 0.25 was allowed and predicting no change gives 0.44. That supports a large change's direction, and not its size. The other quantities are unchecked.", "limits": "There is no silicon channel, gate metal or fixed charge, and the layer was put at the interface by hand. The potentials have no explicit long-range electrostatics. PET-MAD's energies favour large dipoles more than r²SCAN's do, so it probably exaggerates differences between layers. The slab's free faces can set its gap. The melt's height is fixed by an assumed volume for each oxide, which the added thickness mostly repeats.", "note": "This is one small glass. Its step scatters from glass to glass by 0.6 to 1.2 V, depending on the layer, so only the mean of many is a prediction. A state's shares are as the DFT code divides it among the atoms, and another division would give other shares.", "zero_of_the_shifts": "The blank only adds HfO₂ to HfO₂, which should shift nothing, yet its vacuum step lies 0.26 ± 0.05 V from that of the stack with no layer, for an unknown cause. So the zero of these shifts is unsure by about that much, and those from the blank were mostly more negative than the measured ones.", "threshold_shift_of_all_cells_V": {"mean": -0.439, "standard_error": 0.071, "cells": 127, "mean_from_the_stack_with_no_layer": -0.179}, "r2SCAN": {"vacuum_step_hafnia_less_silica_eV": -0.777, "slab_gap_eV": 4.376, "highest_filled_state_shares": {"Si": 0.01, "O": 0.94, "Hf": 0.02, "La": 0.02, "B": 0.02}, "lowest_empty_state_shares": {"Si": 0.01, "O": 0.39, "Hf": 0.42, "La": 0.18, "B": 0.01}, "threshold_shift_V": -1.001, "largest_force_left_eV_per_angstrom": 0.21, "dopants": {"B": {"effective_coordination_number": 2.97, "oxygen_bond_angstrom": 1.371, "share_of_its_oxygens_on_Si": 0.17, "share_of_its_oxygens_on_Hf": 0.5}, "La": {"effective_coordination_number": 4.77, "oxygen_bond_angstrom": 2.373, "share_of_its_oxygens_on_Si": 0.39, "share_of_its_oxygens_on_Hf": 0.44}}, "Si_O_Si_bridges": 44, "oxygens_on_one_Si": 8, "O_O_bonds": 0}, "structure_from_the_learned_potentials": {"cell_angstrom": [10.5, 10.5, 29.0], "elements": "Si O O Si O O O O O O O O O O Si O O O O Si O Si O Si O O O Si O O Si O Si Si O O O O O Si O O Si Si Si Si Si O O O O O O Si Si O O O Si Si Si Si O O O O O O Si Si O O O O O Hf O O Hf Hf O O O Hf Hf O Hf O Hf O O Hf O O O O O O O O O O Hf Hf O Hf O Hf Hf Hf O O Hf O O O O O O O O Hf O O O O O O Hf O O Hf O Hf Hf O Hf O Hf Hf Hf O O O O O La La La O B O O O O La O O O O B B O B", "tags": "01100000110010110111111101010010011001101110101111100110110000110000011012222112121222122211122222122121112111112111221112112121122211112221212211111111111111111111", "positions_angstrom": [[5.218, 5.362, 7.876], [2.634, 8.488, 11.938], [9.296, 3.318, 9.038], [4.324, 3.213, 5.987], [1.137, 1.319, 5.803], [6.629, 0.207, 6.006], [0.399, 10.289, 7.957], [4.559, 6.758, 7.317], [3.218, 4.181, 9.841], [5.111, 4.025, 11.683], [2.836, 3.386, 5.345], [2.194, 7.564, 6.533], [1.073, 8.454, 9.767], [7.838, 1.337, 8.123], [1.859, 3.563, 9.177], [8.94, 5.876, 9.832], [4.456, 1.588, 6.116], [9.135, 9.121, 9.828], [8.141, 7.458, 11.708], [8.386, 1.238, 12.141], [5.46, 5.426, 9.453], [4.275, 9.926, 9.317], [3.428, 0.598, 10.034], [6.676, 3.529, 11.474], [0.028, 6.51, 5.385], [8.823, 7.866, 16.378], [10.154, 7.907, 7.538], [1.266, 8.981, 11.271], [5.563, 3.87, 5.111], [4.366, 4.037, 7.41], [9.624, 9.238, 16.557], [4.326, 9.26, 6.165], [7.028, 4.199, 5.813], [9.77, 4.846, 8.935], [10.414, 8.688, 12.15], [3.38, 8.829, 8.529], [7.637, 2.713, 6.021], [3.923, 6.415, 11.225], [7.064, 2.22, 12.383], [1.472, 2.885, 6.082], [3.164, 2.446, 16.594], [4.876, 8.97, 10.517], [4.169, 7.982, 11.631], [0.607, 7.782, 6.215], [4.372, 5.018, 10.578], [0.201, 0.11, 6.336], [8.902, 8.858, 11.447], [7.613, 4.792, 11.816], [9.558, 1.761, 13.109], [8.194, 10.099, 12.226], [5.019, 8.03, 12.951], [1.792, 2.91, 7.673], [9.182, 0.542, 6.024], [8.727, 5.942, 11.446], [8.166, 2.253, 9.38], [9.522, 5.233, 7.434], [6.84, 3.024, 9.934], [1.476, 2.366, 10.188], [10.381, 8.952, 8.77], [7.81, 1.194, 6.521], [5.103, 0.162, 6.557], [3.623, 8.076, 7.104], [0.851, 4.822, 9.266], [8.777, 1.389, 10.581], [5.194, 0.178, 8.165], [0.514, 9.245, 5.501], [6.644, 5.122, 7.108], [0.252, 3.848, 5.609], [9.777, 5.136, 5.847], [2.334, 1.282, 11.025], [2.848, 1.811, 12.428], [8.309, 4.967, 5.125], [8.653, 2.265, 18.954], [5.45, 8.393, 22.064], [5.451, 5.674, 21.88], [1.953, 6.929, 23.461], [1.952, 5.675, 21.88], [5.699, 1.772, 14.949], [8.909, 5.88, 16.291], [5.448, 1.673, 23.453], [7.202, 10.251, 20.142], [3.698, 0.38, 23.818], [2.349, 10.431, 15.63], [7.199, 9.511, 22.35], [0.2, 4.266, 22.367], [1.947, 3.148, 22.071], [4.132, 8.364, 18.454], [7.196, 2.82, 23.887], [8.947, 1.673, 23.456], [8.95, 3.152, 22.075], [5.942, 7.092, 14.883], [3.796, 3.126, 18.415], [7.095, 5.465, 17.074], [7.199, 8.075, 23.884], [1.943, 0.425, 21.866], [8.954, 5.679, 21.886], [8.946, 0.426, 21.867], [1.952, 8.395, 22.063], [0.424, 5.653, 15.639], [0.197, 2.82, 23.889], [5.448, 0.422, 21.866], [5.731, 2.267, 18.687], [3.7, 4.263, 22.36], [1.902, 0.154, 19.759], [9.265, 4.469, 17.75], [5.347, 5.793, 19.784], [3.701, 8.077, 23.882], [1.956, 5.68, 19.794], [7.306, 3.722, 18.234], [0.025, 3.197, 18.641], [8.53, 4.961, 14.667], [0.396, 4.401, 20.211], [5.45, 6.927, 23.462], [6.965, 4.545, 20.069], [2.364, 9.723, 17.954], [3.771, 9.646, 20.198], [7.196, 0.379, 23.823], [3.703, 5.632, 23.835], [5.026, 4.694, 18.023], [5.294, 10.008, 18.011], [0.728, 8.938, 16.412], [3.701, 9.512, 22.346], [5.824, 7.361, 18.715], [3.414, 5.045, 15.489], [7.201, 5.632, 23.84], [3.668, 4.387, 20.19], [8.951, 8.398, 22.072], [0.196, 9.606, 20.234], [9.108, 0.376, 19.702], [5.45, 3.147, 22.068], [0.208, 5.632, 23.843], [1.946, 1.673, 23.454], [6.012, 9.435, 14.573], [5.367, 0.556, 19.708], [5.26, 5.806, 16.149], [1.304, 6.827, 18.357], [0.202, 9.513, 22.348], [0.195, 0.378, 23.823], [8.953, 6.93, 23.468], [2.026, 5.953, 16.696], [7.199, 4.266, 22.365], [2.049, 4.378, 18.097], [3.698, 2.821, 23.884], [0.205, 8.076, 23.882], [3.39, 1.587, 19.589], [3.695, 7.221, 16.835], [0.661, 0.274, 14.081], [10.266, 4.088, 13.79], [3.853, 2.994, 14.172], [7.293, 2.658, 16.417], [6.331, 2.875, 15.477], [5.808, 4.093, 15.122], [10.097, 5.604, 12.166], [1.516, 2.484, 14.858], [1.243, 0.106, 11.413], [6.847, 0.122, 16.186], [0.828, 2.154, 17.101], [3.582, 6.949, 19.854], [0.45, 1.535, 19.716], [9.104, 10.011, 17.891], [1.864, 9.735, 16.653], [1.828, 2.323, 16.206], [9.254, 10.266, 15.344], [5.684, 8.218, 14.152]]}, "structure_after_r2SCAN": {"cell_angstrom": [10.5, 10.5, 29.0], "elements": "Si O O Si O O O O O O O O O O Si O O O O Si O Si O Si O O O Si O O Si O Si Si O O O O O Si O O Si Si Si Si Si O O O O O O Si Si O O O Si Si Si Si O O O O O O Si Si O O O O O Hf O O Hf Hf O O O Hf Hf O Hf O Hf O O Hf O O O O O O O O O O Hf Hf O Hf O Hf Hf Hf O O Hf O O O O O O O O Hf O O O O O O Hf O O Hf O Hf Hf O Hf O Hf Hf Hf O O O O O La La La O B O O O O La O O O O B B O B", "tags": "01100000110010110111111101010010011001101110101111100110110000110000011012222112121222122211122222122121112111112111221112112121122211112221212211111111111111111111", "positions_angstrom": [[5.218, 5.362, 7.876], [2.617, 8.453, 11.952], [9.338, 3.27, 9.02], [4.324, 3.213, 5.987], [1.137, 1.319, 5.803], [6.629, 0.207, 6.006], [0.399, 10.289, 7.957], [4.559, 6.758, 7.317], [3.223, 4.168, 9.836], [5.128, 4.01, 11.657], [2.836, 3.386, 5.345], [2.194, 7.564, 6.533], [1.077, 8.513, 9.783], [7.838, 1.337, 8.123], [1.864, 3.554, 9.179], [8.978, 5.796, 9.884], [4.456, 1.588, 6.116], [9.111, 9.056, 9.81], [8.172, 7.361, 11.731], [8.305, 1.131, 12.138], [5.456, 5.426, 9.448], [4.272, 9.922, 9.324], [3.411, 0.588, 10.023], [6.657, 3.47, 11.476], [0.028, 6.51, 5.385], [8.601, 7.355, 16.521], [10.154, 7.907, 7.538], [1.273, 9.015, 11.297], [5.563, 3.87, 5.111], [4.366, 4.037, 7.41], [9.329, 8.752, 16.738], [4.326, 9.26, 6.165], [7.028, 4.199, 5.813], [9.787, 4.807, 8.929], [10.395, 8.689, 12.144], [3.38, 8.829, 8.529], [7.637, 2.713, 6.021], [3.924, 6.403, 11.224], [6.995, 2.12, 12.349], [1.472, 2.885, 6.082], [2.913, 1.937, 16.769], [4.864, 8.965, 10.532], [4.162, 7.964, 11.648], [0.607, 7.782, 6.215], [4.378, 5.0, 10.585], [0.201, 0.11, 6.336], [8.876, 8.775, 11.422], [7.641, 4.69, 11.856], [9.443, 1.536, 13.201], [8.095, 9.993, 12.172], [5.014, 8.077, 12.971], [1.792, 2.91, 7.673], [9.182, 0.542, 6.024], [8.753, 5.836, 11.497], [8.19, 2.231, 9.392], [9.522, 5.233, 7.434], [6.867, 3.01, 9.924], [1.44, 2.341, 10.156], [10.381, 8.952, 8.77], [7.81, 1.194, 6.521], [5.103, 0.162, 6.557], [3.623, 8.076, 7.104], [0.868, 4.823, 9.252], [8.787, 1.362, 10.608], [5.194, 0.178, 8.165], [0.514, 9.245, 5.501], [6.644, 5.122, 7.108], [0.252, 3.848, 5.609], [9.777, 5.136, 5.847], [2.335, 1.301, 11.018], [2.939, 1.97, 12.312], [8.309, 4.967, 5.125], [8.426, 1.792, 19.115], [5.226, 7.888, 22.234], [5.227, 5.169, 22.05], [1.729, 6.424, 23.631], [1.728, 5.17, 22.05], [5.67, 1.312, 14.957], [8.737, 5.377, 16.428], [5.224, 1.168, 23.623], [6.979, 9.783, 20.315], [3.474, -0.125, 23.988], [2.094, 9.959, 15.741], [6.975, 9.006, 22.52], [-0.024, 3.761, 22.537], [1.723, 2.643, 22.241], [3.917, 7.85, 18.628], [6.973, 2.316, 24.057], [8.723, 1.168, 23.626], [8.726, 2.647, 22.244], [5.438, 6.496, 14.702], [3.598, 2.629, 18.574], [6.878, 5.027, 17.14], [6.975, 7.57, 24.053], [1.719, -0.08, 22.036], [8.73, 5.174, 22.056], [8.723, -0.079, 22.037], [1.728, 7.89, 22.233], [0.263, 5.22, 15.789], [-0.026, 2.315, 24.059], [5.224, -0.083, 22.036], [5.528, 1.741, 18.802], [3.476, 3.758, 22.53], [1.686, -0.351, 19.922], [9.029, 4.017, 17.926], [5.122, 5.291, 19.955], [3.478, 7.572, 24.052], [1.732, 5.17, 19.958], [7.077, 3.272, 18.374], [-0.212, 2.708, 18.776], [8.434, 4.478, 14.773], [0.179, 3.885, 20.366], [5.227, 6.422, 23.632], [6.742, 4.05, 20.226], [2.151, 9.257, 18.084], [3.543, 9.142, 20.366], [6.973, -0.126, 23.992], [3.479, 5.127, 24.004], [4.857, 4.189, 18.172], [5.063, 9.505, 18.228], [0.436, 8.563, 16.591], [3.477, 9.007, 22.516], [5.61, 6.878, 18.927], [3.222, 4.507, 15.657], [6.977, 5.127, 24.01], [3.454, 3.88, 20.346], [8.727, 7.893, 22.242], [-0.032, 9.129, 20.4], [8.879, -0.102, 19.875], [5.226, 2.642, 22.238], [-0.016, 5.128, 24.013], [1.723, 1.168, 23.624], [5.704, 8.789, 15.11], [5.134, 0.068, 19.891], [5.063, 5.332, 16.215], [1.118, 6.329, 18.506], [-0.022, 9.008, 22.518], [-0.029, -0.126, 23.993], [8.729, 6.425, 23.638], [1.862, 5.446, 16.865], [6.976, 3.761, 22.535], [1.859, 3.882, 18.261], [3.474, 2.316, 24.053], [-0.019, 7.571, 24.052], [3.178, 1.099, 19.756], [3.537, 6.701, 16.996], [0.273, -0.134, 14.329], [10.233, 3.837, 13.821], [3.71, 2.491, 14.367], [7.109, 2.224, 16.566], [6.228, 2.426, 15.547], [5.66, 3.628, 15.208], [10.087, 5.494, 12.282], [1.35, 2.022, 14.944], [1.285, 0.126, 11.501], [6.574, -0.283, 16.472], [0.536, 1.757, 17.142], [3.36, 6.44, 20.021], [0.252, 1.026, 19.783], [8.796, 9.509, 18.072], [1.62, 9.297, 16.798], [1.598, 1.872, 16.314], [8.909, 9.793, 15.539], [5.389, 7.792, 14.278]]}, "run_times": ["melt and quench of 2 cells with the learned potential PET-MAD, 64 runs (164 atoms): 2,577 to 6,967 s each on 4 vCPUs (AMD EPYC, Intel Xeon).", "r²SCAN relaxation, 128 runs (164 atoms): 108 to 1,309 s each on 16 vCPUs (AMD EPYC, Intel Xeon).", "HSE06 single point, 4 runs (164 atoms): 462 to 639 s each on 16 vCPUs (AMD EPYC)."]}